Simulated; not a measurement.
{"material": "amorphous Bi₅₃Ba₃₁Hf₁₆ oxide", "family": "optical oxide films and glasses", "design": {"base": "Bi", "second": "Ba", "second_percent": 31, "third": "Hf", "third_percent": 16, "fourth": null, "fourth_percent": 0}, "nominal_atomic_percent": {"Ba": 12.78, "Bi": 21.86, "Hf": 6.6, "O": 58.76}, "method": "One cell of this glass, which learned potentials quenched from the melt and DFT then relaxed. One cell's values scatter about the glass's. Springs kept the hot anions from pairing. So fast a quench leaves more disorder than a real glass has, and the composition may really crystallise or unmix. VASP then calculated the cells in r²SCAN+rVV10 at one k-point, without spin. A cell counts as relaxed if no force is over 0.15 eV/Å. A learned potential proposes how the ions follow a strain or a field, and directions in which it slides are pinned. That can leave one cell's modulus a fifth too high. The moduli are Voigt's averages, an upper bound. Neighbours are counted within 1.32 times the cation's usual distance to its three nearest anions, and their means are over the cations. The mean bond length averages each kind of bond's median. The formation energy is from the elements' crystals and molecules, whose runs had their own cutoff and k-meshes, with no correction. The electrons' responses are plain r²SCAN's. ε∞ and the Born charges are from our DFT code, by perturbation theory on a 3×3×3 mesh, and the ions' part of κ from its r²SCAN+rVV10 forces at one k-point. For the charges and the ions' part, our DFT code first relaxed each cell's atoms and volume again, in r²SCAN+rVV10. ε∞, the other values and any relaxed structure shown are of the cells as VASP had relaxed them. The spectrum is VASP's, of independent electrons on a 2×2×2 mesh, with the empty bands raised by HSE06's shift. Tauc's line is fitted where α is 30,000 to 200,000 per cm, and no gap is given where it ends well below the cells' lowest transitions. The index is at 633 nm, from our DFT code's ε∞, with that spectrum's dispersion.", "check_against_measurements": {"summary": "Against measurements on dense films and bulk glasses of oxides and oxynitrides, this method's mean error, and its root-mean-square error in a change, were: density 1% low and 5% (45 cases); Young's modulus 18% low and 21% (29 cases); index 1% high and 3% (34 cases); dielectric constant κ 3% low and 37% (76 cases); Tauc gap 13% low and 23% (31 cases, and 1 with no value). Over amorphous materials of all sorts, they were 1% high and 2% for 50 bond lengths, and 1% high and 13% for 53 coordination numbers. No formation energy or thermal conductivity was compared. Those cases had ε∞, the Born charges and the forces from VASP, so the index and κ with our DFT code's haven't been compared with measurements.", "properties": {"density": {"bar": "met", "least_change_taken_as_resolved": "12%"}, "Young's modulus": {"bar": "missed, with an error in a change of 21% (23% among films), against a bar of 11% and 64% for predicting no change", "least_change_taken_as_resolved": "26%"}, "refractive index": {"bar": "missed, with an error in a change of 4.1% among films, against a bar of 3.5% and 19% for predicting no change", "least_change_taken_as_resolved": "7%"}, "dielectric constant κ": {"bar": "missed, with an error in a change of 37% (45% among films), against a bar of 15% and 90% for predicting no change", "least_change_taken_as_resolved": "57%"}, "Tauc gap": {"bar": "missed, with an error in a change of 23%, against a bar of 9% and 39% for predicting no change", "least_change_taken_as_resolved": "26%"}, "mean bond length": {"bar": "missed, with an error in a change of 2.7% among films, against a bar of 2% and 22% for predicting no change", "least_change_taken_as_resolved": "4%"}, "mean coordination number": {"bar": "missed, with an error in a change of 13% (15% among films), against a bar of 10% and 69% for predicting no change", "least_change_taken_as_resolved": "17%"}}}, "doubts": ["Our DFT code's relaxation rearranged it, moving an atom by 1.7 Å, so the ions' part of its κ is of a different structure from its other values."], "atoms_in_the_cell": {"Ba": 13, "Bi": 22, "Hf": 7, "O": 60}, "density_g_per_cm3": 7.095, "youngs_modulus_gpa": null, "mean_coordination": 5.167, "mean_bond_length_angstrom": 2.38, "formation_energy_ev_per_atom": -2.238, "static_dielectric_constant": 16.209, "refractive_index": 2.095, "tauc_gap_ev": 3.326, "bulk_modulus_gpa": null, "shear_modulus_gpa": null, "electronic_dielectric_constant": 4.138, "hse06_gap_between_levels_at_gamma_ev": 3.436, "failures": [], "structure_from_the_learned_potential": {"cubic_cell_side_angstrom": 12.849, "positions_angstrom": {"Ba": [[8.054, 3.233, 4.603], [6.925, 10.447, 0.956], [8.456, 0.117, 7.671], [1.412, 0.548, 4.909], [5.5, 3.724, 0.345], [12.047, 2.617, 2.347], [9.094, 8.418, 3.043], [12.645, 5.124, 9.352], [11.655, 11.171, 0.55], [5.822, 3.766, 7.789], [2.022, 4.282, 6.088], [5.796, 6.305, 3.342], [3.1, 10.985, 2.8]], "Bi": [[2.18, 5.172, 2.301], [7.106, 12.577, 3.977], [3.258, 7.085, 9.005], [6.005, 1.005, 10.316], [11.656, 6.497, 0.113], [10.676, 12.582, 3.907], [12.18, 11.085, 8.996], [1.146, 9.033, 11.563], [4.162, 7.378, 12.616], [2.377, 1.194, 8.43], [8.993, 0.921, 0.635], [8.313, 10.987, 10.702], [11.57, 5.854, 4.193], [12.007, 9.672, 4.943], [8.532, 4.172, 10.852], [6.91, 6.991, 9.509], [2.28, 1.468, 0.8], [10.346, 8.03, 9.533], [11.476, 1.973, 6.874], [3.987, 11.416, 11.725], [2.782, 7.903, 5.034], [6.193, 9.612, 5.626]], "Hf": [[4.515, 2.223, 3.651], [9.612, 4.473, 7.774], [9.115, 4.881, 1.789], [0.706, 8.41, 2.102], [7.771, 7.17, 12.718], [8.767, 7.284, 6.405], [4.855, 0.601, 6.416]], "O": [[5.071, 6.094, 8.641], [8.407, 5.571, 3.398], [3.75, 6.138, 5.092], [7.959, 8.232, 7.925], [1.484, 9.728, 0.685], [12.844, 10.778, 11.04], [12.091, 7.739, 3.416], [0.729, 10.011, 3.419], [2.982, 6.576, 11.031], [8.672, 6.344, 10.945], [8.909, 12.843, 5.064], [5.792, 3.624, 3.017], [7.302, 7.868, 5.085], [10.691, 10.459, 3.451], [1.333, 0.423, 2.276], [12.0, 9.073, 8.592], [5.709, 2.177, 5.452], [11.901, 11.883, 5.512], [11.564, 4.07, 7.091], [4.426, 10.858, 0.777], [7.946, 0.385, 10.259], [11.159, 5.084, 2.227], [6.023, 11.3, 11.254], [11.76, 2.001, 4.844], [7.654, 5.036, 0.424], [10.277, 6.531, 7.995], [6.911, 7.909, 1.506], [4.081, 5.703, 1.019], [1.481, 3.362, 1.179], [2.461, 7.77, 2.981], [3.658, 2.366, 7.357], [9.089, 2.652, 7.077], [8.484, 5.31, 6.275], [7.019, 10.475, 3.846], [9.234, 2.896, 2.088], [11.767, 7.052, 10.752], [6.32, 12.106, 6.077], [2.022, 5.629, 8.314], [3.135, 9.651, 10.987], [9.587, 6.795, 0.859], [0.937, 6.531, 1.162], [10.292, 3.954, 9.631], [11.001, 0.763, 0.881], [6.433, 3.055, 10.533], [10.167, 8.165, 5.392], [10.188, 11.449, 9.287], [3.063, 12.606, 7.118], [0.85, 1.916, 7.214], [8.514, 12.477, 2.241], [9.12, 11.655, 12.498], [5.952, 6.721, 11.734], [11.989, 8.474, 0.632], [8.081, 8.975, 11.925], [0.622, 5.108, 4.038], [4.431, 9.152, 4.528], [4.172, 1.668, 1.675], [5.939, 0.988, 8.211], [4.092, 0.301, 4.489], [2.806, 2.914, 4.102], [7.822, 4.968, 8.938]]}}, "structure_relaxed_by_dft": {"cubic_cell_side_angstrom": 12.622, "positions_angstrom": {"Ba": [[7.913, 3.161, 4.63], [6.721, 10.327, 0.909], [8.227, 0.184, 7.602], [1.38, 0.448, 4.863], [5.374, 3.705, 0.346], [11.971, 2.538, 2.211], [8.86, 8.419, 3.015], [0.008, 4.696, 9.454], [11.538, 11.125, 0.559], [5.617, 3.829, 7.78], [1.768, 4.193, 5.963], [5.593, 6.236, 3.373], [3.11, 10.727, 2.509]], "Bi": [[2.026, 5.08, 2.132], [6.937, 12.44, 3.931], [3.078, 6.84, 8.872], [5.894, 0.968, 10.342], [11.33, 6.225, 0.078], [10.46, 12.498, 3.801], [11.996, 11.007, 8.628], [0.711, 8.638, 11.319], [4.016, 7.253, 12.317], [2.391, 1.25, 8.415], [8.804, 0.977, 0.607], [8.295, 10.812, 10.494], [11.304, 6.065, 4.356], [11.836, 9.588, 4.886], [8.384, 4.106, 10.825], [6.757, 7.056, 9.504], [2.363, 1.303, 0.638], [10.29, 7.937, 9.238], [11.225, 1.897, 6.789], [4.076, 10.573, 10.869], [2.497, 7.699, 4.97], [5.887, 9.48, 5.503]], "Hf": [[4.395, 2.199, 3.608], [9.44, 4.413, 7.788], [9.072, 4.792, 1.898], [0.641, 8.279, 1.996], [7.62, 7.019, 12.589], [8.508, 7.087, 6.32], [4.717, 0.586, 6.383]], "O": [[5.046, 6.25, 8.429], [8.477, 5.529, 3.545], [3.584, 5.964, 5.061], [7.87, 8.14, 7.858], [1.35, 9.61, 0.645], [12.269, 10.375, 10.694], [11.608, 7.697, 3.024], [0.801, 9.826, 3.411], [2.85, 6.21, 10.887], [8.743, 6.266, 10.942], [8.762, 0.173, 5.019], [5.69, 3.574, 2.999], [7.146, 7.798, 5.014], [10.499, 10.373, 3.404], [1.249, 0.352, 2.099], [11.602, 9.083, 7.947], [5.614, 2.122, 5.391], [11.697, 11.725, 5.48], [11.381, 3.998, 7.068], [4.259, 10.526, 0.292], [7.902, 0.472, 10.244], [11.14, 4.954, 1.928], [6.078, 11.17, 10.764], [11.683, 2.04, 4.762], [7.588, 4.912, 0.572], [10.09, 6.418, 7.778], [6.716, 7.823, 1.547], [3.831, 5.498, 1.212], [1.614, 3.266, 0.839], [2.287, 7.489, 2.847], [3.542, 2.315, 7.077], [8.917, 2.617, 7.044], [8.091, 5.17, 6.355], [6.842, 10.345, 3.755], [9.145, 2.802, 2.178], [12.011, 7.081, 10.236], [6.223, 11.888, 5.989], [2.244, 5.009, 8.331], [4.387, 8.564, 10.45], [9.426, 6.777, 1.016], [0.837, 6.46, 0.866], [10.163, 3.861, 9.594], [10.847, 0.919, 0.632], [6.294, 3.071, 10.448], [10.088, 7.687, 5.242], [10.06, 11.52, 8.948], [2.98, 12.31, 7.152], [0.769, 1.824, 7.266], [8.501, 12.298, 2.284], [8.968, 11.43, 12.372], [5.828, 6.325, 11.704], [11.782, 8.333, 0.223], [7.765, 8.815, 11.698], [0.61, 6.386, 5.067], [4.299, 8.971, 4.234], [4.191, 1.482, 1.672], [5.69, 0.937, 8.231], [3.971, 0.276, 4.451], [2.628, 2.916, 3.862], [7.682, 4.968, 8.96]]}}, "notes_on_the_results": {"why_null": "Values of youngs_modulus_gpa, bulk_modulus_gpa and shear_modulus_gpa that aren't known to be sound are left out."}, "run_times": ["r²SCAN response to a field in our DFT code, 8 runs (99 to 102 atoms): 47 to 61 s each on one H100.", "r²SCAN+rVV10 relaxation in our DFT code, 4 runs (99 to 102 atoms): 86 to 327 s each on 8 vCPUs (AMD EPYC, Intel Xeon).", "r²SCAN+rVV10 force constants in our DFT code, along moves proposed by the learned potential PET-MAD-S 1.6, 4 runs (99 to 102 atoms): 186 to 370 s each on 8 vCPUs (AMD EPYC, Intel Xeon)."]}